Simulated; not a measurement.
{"formula": "LiTa3O8", "space_group": "C2/c", "property": "band gap", "method": {"name": "HSE06, without phonons or spin–orbit coupling, but for the values that name the coupling", "program": "dft", "known_error": "In our tests on 35 oxides of early transition metals to which it gave over 4 eV, HSE06's gap was always wider than the measured one, mostly an edge of absorption, by 1.0 eV on average."}, "notes": ["HSE06's band edges were sought on its k-mesh, at points where the ground state's bands lie at or near their edges, and where its own levels pointed to a narrower gap. So a place that symmetry doesn't fix is usually taken from those bands, and is only rough.", "The change that spin–orbit coupling makes to the gap is from HSE06 made self-consistent with it.", "Coordinates of k are in the reciprocal axes of the conventional cell."], "caution": "The crystal's structure or ground state is in some doubt; see the notes after the results.", "structure": {"cell": {"a": 9.429, "b": 11.565, "c": 5.045, "beta": 90.94}, "sites": [["Li", "4e", 0, 0.1572, 0.25], ["Ta", "4e", 0, 0.6692, 0.25], ["Ta", "8f", 0.2406, 0.0868, 0.7463], ["O", "8f", 0.1166, 0.3219, 0.0754], ["O", "8f", 0.1167, 0.197, 0.6048], ["O", "8f", 0.1325, 0.4366, 0.5818], ["O", "8f", 0.1461, 0.0491, 0.064]], "relaxed_in": "r²SCAN", "starting_structure": "a measured one from the Crystallography Open Database"}, "values": {"band_gap_eV": 4.98, "gap_type": "indirect", "valence_top_at": "Γ", "conduction_bottom_at": "near k = (0.08, 0, −0.29)", "least_direct_gap_eV": 5.08, "least_direct_gap_at": "near k = (0.01, 0, −0.18)", "band_gap_with_spin_orbit_eV": 4.96, "least_direct_gap_with_spin_orbit_eV": 5.06}, "ground_state": {"method": "r²SCAN", "program": "dft", "energy_above_hull_meV_per_atom": 0, "band_gap_eV": 3.93, "band_gap_with_spin_orbit_eV": 3.9, "magnetic_order": "none"}, "notes_on_the_results": {"notes": ["The remaining notes are on the crystal's structure and ground state.", "The crystal's relaxation moved far from the starting structure.", "Learned potentials relaxed some other structures of this formula and put them higher, and DFT didn't calculate them, so one may still be lower."]}, "run_times": {"this_property": ["HSE06 single point with band energies, 2 runs (24 atoms): 57 s (16 k-points, bands at 2 k-points) and 2.7 min (24 k-points, bands at 3 k-points) on 16 vCPUs (Intel Xeon).", "HSE06+SOC single point with band energies (24 atoms, 16 k-points, bands at 2 k-points): 3.9 min on 32 vCPUs (Intel Xeon).", "Together these used 3.0 vCPU-hours."]}}